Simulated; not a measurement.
{"formula": "Cs3Pb2PaSe6", "space_group": "C2/m", "property": "relaxed structure and formation energy", "method": {"name": "r²SCAN+rVV10", "program": "dft", "known_error": "On compounds of Pa to Cm in our tests, with or without rVV10, it missed over 50 measured formation enthalpies by 0.07 to 0.08 eV per atom and 147 volumes by 2.2% on average. Its competing phases and elements may have used any of our builds. Put on one zero, their energies agreed within 0.13 meV per atom in nine of ten, but about one magnetic run in fifty ended in another state."}, "notes": ["A learned potential took the relaxation's first steps, and DFT finished it. No distortion of lower symmetry was looked for, except any that an order of spins or orbitals brings, so the crystal may be unstable against one.", "The values with spin–orbit coupling rest on a further run, with no atom moved. All the others leave it out. With Pa to Cm we haven't tested the coupling's effect on the formation energy against measurement, and it can differ much between functionals and between programs.", "The hull is built from a list of measured and predicted phases of these elements, in the same method. Most of those were relaxed by a learned potential and then loosely by DFT, which in a few left the potential's cell as it was.", "In our tests the cohesive energies of Th to Cm missed by up to 1 eV per atom.", "Without spin–orbit coupling, which lowers free atoms of Tl, Pb, Bi and Po, the cohesive energy is too high.", "A label such as Cs1 counts that element's sites, in the structure's order.", "The formation energy is relative to bcc Cs, fcc Pb, tetragonal Pa and trigonal Se.", "Our list of phases has no other structure of this formula, so none was compared.", "Few compounds of Pa have been made, so a missing competing phase is likelier than usual.", "Protactinium has no stable isotope, so this crystal is radioactive.", "Without spin–orbit coupling, the gap in r²SCAN+rVV10 of a compound of Pb, Bi or Po can be far wider than the real one, as it is in PbTe and Bi₂Te₃.", "With spin–orbit coupling a gap in r²SCAN+rVV10 is usually too narrow, so it needn't be nearer the real one than the gap without."], "structure": {"cell": {"a": 7.634, "b": 13.149, "c": 8.564, "beta": 106.92}, "sites": [["Cs", "2a", 0, 0, 0], ["Cs", "4g", 0, 0.321, 0], ["Pb", "4h", 0, 0.165, 0.5], ["Pa", "2d", 0, 0.5, 0.5], ["Se", "4i", 0.2624, 0, 0.6961], ["Se", "8j", 0.215, 0.3474, 0.6895]], "relaxed_in": "r²SCAN+rVV10", "before_relaxation": {"source": "a calculated one from the Alexandria database", "space_group": "C2/m", "cell": {"a": 7.748, "b": 13.379, "c": 8.645, "beta": 107.21}, "sites": [["Cs", "2a", 0, 0, 0], ["Cs", "4g", 0, 0.3241, 0], ["Pb", "4h", 0, 0.1655, 0.5], ["Pa", "2d", 0, 0.5, 0.5], ["Se", "4i", 0.2625, 0, 0.6925], ["Se", "8j", 0.2142, 0.3484, 0.6886]]}}, "values": {"formation_energy_eV_per_atom": -1.334, "energy_above_hull_meV_per_atom": 0, "cohesive_energy_eV_per_atom": 3.97, "band_gap_eV": 1.61, "gap_is_direct": false, "least_direct_gap_eV": 1.63, "density_g_per_cm3": 6.13, "volume_Å3_per_atom": 34.27, "magnetic_order": "none", "formation_energy_with_spin_orbit_eV_per_atom": -1.302, "band_gap_with_spin_orbit_eV": 1.44, "least_direct_gap_with_spin_orbit_eV": 1.5, "dimensions_of_bonding": 3, "is_polar": false, "nearest_neighbours_Å": {"Pa–Se": 2.79, "Pb–Se": 3.07, "Cs–Se": 3.53}, "neighbours": {"Cs1": "6 Se (4 at 3.53 and 2 at 3.72 Å)", "Cs2": "6 Se (2 at 3.53, 2 at 3.59 and 2 at 3.65 Å)", "Pb": "6 Se (2 at 3.07, 2 at 3.09 and 2 at 3.10 Å) [PbSe₆ octahedron, angles 78 to 97°]", "Pa": "6 Se (4 at 2.79 and 2 at 2.81 Å) [PaSe₆ octahedron]", "Se1": "1 Pa at 2.81 Å, 2 Pb at 3.10 Å and 3 Cs (2 at 3.59 and 1 at 3.72 Å)", "Se2": "1 Pa at 2.79 Å, 2 Pb at 3.07 and 3.09 Å and 3 Cs (2 at 3.53 and 1 at 3.65 Å)"}, "lowest_mixture_of_other_formulas": [{"formula": "CsPaSe3", "space_group": "Pm-3m", "share_of_atoms": 0.417, "formation_energy_eV_per_atom": -1.641, "structure_is_from": "OQMD"}, {"formula": "Cs2PbSe2", "space_group": "C2/m", "share_of_atoms": 0.417, "formation_energy_eV_per_atom": -1.11, "structure_is_from": "our own calculations"}, {"formula": "PbSe", "space_group": "Fm-3m", "share_of_atoms": 0.167, "formation_energy_eV_per_atom": -0.669, "structure_is_from": "the Materials Project"}], "energy_above_that_mixture_meV_per_atom": -77}, "notes_on_the_results": {"notes": ["Through its 6 Se, Pb shares edges with 3 Pb and 3 Pa. Through its 6 Se, Pa shares edges with 6 Pb. That count leaves out Cs.", "No moments survive from a start with parallel spins.", "The band gap is indirect, from a point near k = (0.05, 0, −0.3) to the zone-boundary point k = (0, 1, 0.5). The least direct gap lies at the zone-boundary point k = (0, 0, 0.5). Here k is in the reciprocal axes of the conventional cell."]}, "run_times": {"relaxation_and_ground_state": ["The learned potential PET-MAD, first guess at the structure, which DFT may not use (12 atoms): 16 s on 4 vCPUs (AMD EPYC).", "r²SCAN+rVV10 single point, 2 runs (12 atoms): 6 s (18 k-points) and 12 s (3×3×3 k-mesh, spin-polarised) on 4 vCPUs (AMD EPYC).", "r²SCAN+rVV10 single point (12 atoms, 100 k-points): 15 s on 16 vCPUs (Intel Xeon).", "r²SCAN+rVV10 relaxation (12 atoms, 3×3×3 k-mesh, 5 steps): 10 s on 16 vCPUs (Intel Xeon).", "r²SCAN+rVV10 single point with band energies, 2 runs (12 atoms, 3×3×3 k-mesh): 6 s (bands at 46 k-points) and 7 s (bands at 73 k-points) on 16 vCPUs (AMD EPYC).", "r²SCAN+rVV10+SOC single point with band energies, 2 runs (12 atoms, 18 k-points): 10 s (with a search for the band edges over many further k-points) and 15 s (bands at 10 k-points) on 16 vCPUs.", "Together these used 19 vCPU-minutes."]}}